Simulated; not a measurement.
{"formula": "BaLa2Sc2O7", "space_group": "P4_2/mnm", "property": "point defect", "of": {"defect": "Zr on Sc's site"}, "method": {"name": "HSE06 supercell at one k-point, with the atoms held where r²SCAN left them after a search in PBEsol, and corrected for its size", "program": "VASP 6.6.1, with our DFT code for the band gap and the permittivities, and pydefect 0.10.1 for the correction", "known_error": "Twenty donors' levels were 0.13 eV from measured ones on average, but the eight deeper than 0.1 eV were 0.3 off and the worst 1.2."}, "notes": ["Charges from +1 to −1 were calculated, in a supercell of 192 atoms whose images lie 11.6 Å apart. There, at one mean-value k-point, away from Γ, VASP relaxed ten defect structures with PBEsol, and then, with r²SCAN, the best at each charge that the defect held. A relaxation stops, often at its first step in the second functional, once it is predicted to gain under 4 meV more in the first or 8 meV in the second, and that gain is counted. One that runs out of steps may have up to 50 meV left. The size correction (after Kumagai and Oba) uses a static permittivity of 25.", "Only the nearest neighbours are listed, so longer bonds may be left out.", "The remaining notes are on the crystal's structure and ground state.", "The gap in r²SCAN is typically 20 to 30% too narrow, by our tests."], "caution": "Some of these results are doubtful; see the notes after them.", "structure": {"cell": {"a": 5.824, "c": 20.663}, "sites": [["Ba", "4f", 0.2418, 0.2418, 0], ["La", "8j", 0.23, 0.23, 0.1836], ["Sc", "8j", 0.2443, 0.2443, 0.4007], ["O", "4e", 0, 0, 0.0942], ["O", "4e", 0, 0, 0.376], ["O", "4g", 0.2813, 0.7187, 0], ["O", "8h", 0, 0.5, 0.11], ["O", "8j", 0.305, 0.305, 0.2921]], "relaxed_in": "r²SCAN", "starting_structure": "a calculated one from the Materials Project"}, "values": {"host_band_gap_eV": 5.33, "stable_charges": [1, 0], "further_charges_may_be_stable": true, "transition_levels": [{"charges": "+1/0", "above_valence_band_eV": null, "below_conduction_band_eV": null}]}, "ground_state": {"method": "r²SCAN", "program": "our DFT code", "energy_above_hull_meV_per_atom": 0, "magnetic_order": "none"}, "notes_on_the_results": {"notes": ["VASP then ran HSE06 on three of the defect's structures and on the perfect cell, with the atoms held. Those are the states that were stable in r²SCAN or might become so, with any other spin that lay lowest in PBEsol but that neither of the two could hold, and the hybrid hasn't tested any other charge. The valence-band top is the perfect cell's highest level, moved by r²SCAN's step from its k-point to the true top, and the gap of 5.3 eV is HSE06's by our DFT code.", "As the Fermi level rises through the gap, the defect's charge goes from +1 to 0. (+1/0) isn't settled: at a charge of 0, the study in r²SCAN, with self-interaction taken out, traps its electron, and the hybrid binds it less than that study does, and by under 0.6 eV if at all, on a structure from that study. It isn't known whether the defect can turn negative.", "Counting from the valence-band top, the study from r²SCAN's energies, in the same gap, has (+1/0) at 4.88 eV. That study's energy at a charge of 0 isn't plain r²SCAN's, whose self-interaction tends to spread a carrier. The trapped electron's energy is taken from its orbital, as calculated in the same structure without that carrier. Not all of that study's levels are settled.", "At a charge of +1, it has 6 O at 2.05 to 2.25 Å, where Sc had 6 O at 2.06 to 2.30 Å.", "With self-interaction taken out, the study in r²SCAN traps an electron 0.45 eV from the conduction-band bottom, at a charge of 0. Methods can differ by half an eV or more on such a carrier, even on one structure.", "Where Zr has a partly filled d or f shell, its levels are less sure, since its structures and spins come from semilocal functionals, and a hybrid too can misplace such a shell. Much of the conduction-band bottom lies on La, whose 4f levels r²SCAN misplaces, so the defect's levels are less sure than usual. At a charge of −1 the extra electrons spread widely from each of the search's usual starting structures that settled in PBEsol, whose conduction band lies too low. So four distorted starting structures were relaxed again at a k-point where that band lies 0.40 eV higher. None gave a settled structure with those electrons localised in the gap. A DX centre isn't ruled out.", "These further numbers aren't settled. A state at a charge of 0 isn't counted, since a carrier is bound less than in r²SCAN with its self-interaction taken out. If it is counted, then by HSE06's own states, at +1 and 0, (+1/0) lies 0.10 eV below the conduction-band bottom.", "No starting structure put a second electron into the first one's distortion, so a state with two may lie lower than any here, which would deepen its level or add one.", "HSE06 often makes so wide a gap too narrow, by a few tenths of an eV or, in the widest, by over 2 eV, so levels may lie further from one edge or both than is given, and one just inside the true gap may be missed."]}, "run_times": {"this_property": ["Our DFT code, r²SCAN single point (48 atoms, 16 k-points): 43 s on 4 vCPUs (Intel Xeon).", "Our DFT code, HSE06 single point with band energies (48 atoms, 16 k-points, bands at 2 k-points): 7.2 min on 32 vCPUs (Intel Xeon).", "Our DFT code, r²SCAN single point with band energies (48 atoms, 36 k-points, bands at 4 k-points): 24 s on 16 vCPUs (Intel Xeon).", "Our DFT code, r²SCAN DFPT Γ-point phonons, permittivity and Born charges with their ground state (48 atoms, 16 k-points, 16-point k-mesh for the field's response in a reduced basis): 25 min on 16 vCPUs (AMD EPYC).", "pydefect, finite-size charge corrections, 17 runs: 2 to 19 s each on 4 vCPUs (AMD EPYC), summing to 1.9 min.", "Its runs, timed or not, include those on the perfect crystal, and the semilocal search for the defect's structures."]}}